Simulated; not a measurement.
{"formula": "BaZnSe2", "space_group": "P4_2/m", "property": "effective masses", "method": {"name": "r²SCAN+rVV10 without spin–orbit coupling or phonons, as the bare bands' conductivity masses, averaged over each edge's carriers at 300 K", "program": "The DFT code and BoltzTraP2 26.3.1", "known_error": "In our tests against HSE06 with spin–orbit coupling, r²SCAN's mean masses were 8% off for the electrons of 12 semiconductors and 13% off for the holes of nine, which were mostly too light."}, "notes": ["A carrier's mass is the harmonic mean over directions.", "The distance to the next band is the least at one k-point, among the states within 0.1 eV of the edge.", "The remaining notes are on the crystal's structure and ground state.", "The gap in r²SCAN+rVV10 is typically 20 to 30% too narrow, by our tests."], "caution": "The crystal's structure or ground state is in some doubt; see the notes after the results.", "structure": {"cell": {"a": 7.24, "c": 5.315}, "sites": [["Ba", "2c", 0, 0.5, 0], ["Zn", "2e", 0, 0, 0.25], ["Se", "4j", 0.2568, 0.1367, 0]], "relaxed_in": "r²SCAN+rVV10", "starting_structure": "a calculated one from the Alexandria database"}, "values": {"electron_mass_mₑ": 0.34, "electron_masses_by_direction_mₑ": {"in the ab plane": 0.34, "along c": 0.35}, "electron_density_of_states_mass_mₑ": 0.33, "effective_density_of_conduction_states_at_300_K_per_cm3": 4.7e+18, "conduction_bottom_at": "Γ", "distance_to_the_next_conduction_band_eV": 0.84, "hole_mass_mₑ": 0.8, "hole_masses_by_direction_mₑ": {"in the ab plane": 0.66, "along c": 1.3}, "hole_density_of_states_mass_mₑ": 0.79, "effective_density_of_valence_states_at_300_K_per_cm3": 1.7e+19, "valence_top_at": "M", "distance_to_the_next_valence_band_eV": 0.54}, "ground_state": {"method": "r²SCAN+rVV10", "program": "dft", "energy_above_hull_meV_per_atom": 150, "magnetic_order": "none"}, "notes_on_the_results": {"notes": ["The remaining notes are on the crystal's structure and ground state.", "Another structure of this formula, one built by analogy with a form of BaHgSe₂, in space group Pmc2_1, lies 56 meV per atom below the crystal."]}, "run_times": {"this_property": ["r²SCAN+rVV10 single point with band energies, 2 runs (8 atoms, 48 k-points): 7 s (bands at 33 k-points) and 9 s (bands at 40 k-points) on 4 vCPUs (AMD EPYC).", "r²SCAN+rVV10 single point with band energies, 4 runs (8 atoms, 48 k-points): from 10 s (bands at 186 k-points) to 30 s (bands at 320 k-points) on 16 vCPUs (Intel Xeon), summing to 84 s.", "BoltzTraP2, band interpolation and Boltzmann transport (8 atoms, 4 bands, 425 irreducible k-points): 11 s on 4 vCPUs (AMD EPYC).", "Together these used 24 vCPU-minutes."]}}